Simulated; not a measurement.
{"formula": "WSeS", "space_group": "P-6m2", "property": "phonon spectrum", "method": {"name": "harmonic phonons by finite displacements in r²SCAN+rVV10", "program": "The DFT code for the forces and phonopy 4.13 for the interpolation, with our own scripts for the force constants and sums", "known_error": "In our tests of r²SCAN on insulators without moments, the highest optical frequency at Γ, without any longitudinal shift, was typically 1.3% from the measured one (91 crystals) and the entropy at 298 K 1.2% (62), with nine in ten within about 6 and 4%, but one soft polar mode was 30% too low."}, "notes": ["The force constants are from frozen waves at 8 distinct wavevectors, on a superlattice that is at least 12 Å across.", "The LO–TO splitting is from Born charges and ε∞ found by perturbation theory with r²SCAN.", "The sums over the modes are given whether or not the crystal survives to each temperature, and leave out anharmonicity and thermal expansion.", "An instability between the calculated wavevectors could be missed, as could a weak one to a uniform strain.", "The Debye temperature is that of a Debye spectrum with the same mean frequency, and can lie far from the usual one, which rests on the sound waves.", "The dispersion's lines are in the reciprocal axes of the conventional cell, and run from Γ up to the wave that doubles the primitive cell. A point with * is interpolated, which is least sure for the lowest branches, and can make a real mode imaginary. At ζ = 0 the longitudinal modes have their shift for that direction.", "The values leave out spin–orbit coupling.", "The remaining notes are on the crystal's structure and ground state.", "With spin–orbit coupling a gap in r²SCAN+rVV10 is usually too narrow, so it needn't be nearer the real one than the gap without."], "caution": "Some of these results are doubtful; see the notes after them.", "values": {"has_imaginary_modes": false, "highest_frequency_cm-1": 429, "optical_frequencies_at_gamma_cm-1": [24, 24, 41, 177, 177, 252, 252, 255, 290, 290, 315, 346, 346, 420, 429], "frequencies_at_zone_boundary_cm-1": {"A": [15, 15, 18, 18, 26, 31, 177, 177, 252, 252, 255, 290, 290, 315, 346, 346, 420, 429], "M": [105, 127, 132, 132, 141, 170, 199, 221, 241, 248, 268, 272, 314, 331, 337, 361, 363, 403], "L": [105, 127, 132, 132, 140, 170, 199, 221, 241, 248, 268, 272, 314, 331, 337, 361, 363, 403]}, "dispersion_cm-1": {"(ζ, 0, 0)": {"ζ = 0": [0, 0, 0, 24, 24, 41, 177, 177, 252, 253, 255, 290, 290, 315, 346, 346, 420, 429], "ζ = 1/8*": [30, 44, 47, 54, 72, 80, 181, 191, 240, 252, 265, 294, 303, 307, 344, 346, 416, 416], "ζ = 1/4": [71, 81, 82, 93, 120, 136, 190, 215, 229, 251, 271, 287, 303, 328, 339, 349, 386, 410], "ζ = 3/8*": [100, 112, 119, 124, 134, 164, 196, 226, 234, 249, 271, 273, 311, 333, 344, 358, 360, 405], "ζ = 1/2": [105, 127, 132, 132, 141, 170, 199, 221, 241, 248, 268, 272, 314, 331, 337, 361, 363, 403]}, "(ζ, ζ, 0)": {"ζ = 0": [0, 0, 0, 24, 24, 41, 177, 177, 252, 253, 255, 290, 290, 315, 346, 346, 420, 429], "ζ = 1/6*": [82, 95, 100, 112, 121, 143, 196, 219, 227, 253, 270, 281, 309, 334, 340, 348, 375, 407], "ζ = 1/4": [115, 122, 136, 136, 142, 164, 212, 223, 228, 258, 264, 266, 326, 339, 341, 351, 352, 398], "ζ = 1/3*": [107, 136, 141, 148, 152, 177, 213, 224, 227, 259, 262, 263, 327, 341, 345, 348, 349, 393], "ζ = 1/2": [105, 127, 132, 132, 141, 170, 199, 221, 241, 248, 268, 272, 314, 331, 337, 361, 363, 403]}, "(0, 0, ζ)": {"ζ = 0": [0, 0, 0, 24, 24, 41, 177, 177, 252, 252, 255, 290, 290, 315, 346, 346, 420, 429], "ζ = 1/8*": [4, 4, 8, 23, 23, 40, 177, 177, 252, 252, 255, 290, 290, 315, 346, 346, 420, 429], "ζ = 1/4*": [9, 9, 15, 22, 22, 38, 177, 177, 252, 252, 255, 290, 290, 315, 346, 346, 420, 429], "ζ = 3/8*": [13, 13, 20, 20, 22, 34, 177, 177, 252, 252, 255, 290, 290, 315, 346, 346, 420, 429], "ζ = 1/2": [15, 15, 18, 18, 26, 31, 177, 177, 252, 252, 255, 290, 290, 315, 346, 346, 420, 429]}}, "density_of_states": {"bin_width_cm-1": 25, "percent_of_modes": [0, 2, 3, 4, 9, 12, 4, 4, 7, 7, 14, 3, 5, 13, 7, 2, 5, 0]}, "mean_frequency_cm-1": 236, "mean_frequency_by_element_cm-1": {"W": 172, "Se": 207, "S": 329}, "debye_temperature_of_the_mean_frequency_K": 452, "widest_gap_cm-1": 0, "zero_point_energy_meV_per_atom": 43.9, "vibrational_free_energy_meV_per_atom": {"50 K": 44, "100 K": 41, "200 K": 28, "298 K": 5, "600 K": -105, "1000 K": -310}, "vibrational_entropy_J_per_K_mol_atoms": {"50 K": 2.0, "100 K": 7.2, "200 K": 18.0, "298 K": 26.3, "600 K": 42.7, "1000 K": 55.2}, "isochoric_heat_capacity_J_per_K_mol_atoms": {"50 K": 4.2, "100 K": 11.4, "200 K": 19.3, "298 K": 22.1, "600 K": 24.2, "1000 K": 24.7}, "isochoric_specific_heat_at_298_K_J_per_g_K": 0.225, "mean_on_site_force_constant_N_per_m": {"W": 407, "Se": 216, "S": 215}, "rms_displacement_along_one_axis_at_298_K_Å": {"W": 0.063, "Se": 0.072, "S": 0.074}, "rms_displacement_along_one_axis_at_0_K_Å": {"W": 0.027, "Se": 0.035, "S": 0.043}, "rms_displacement_by_axis_at_298_K_Å": {"W": {"c": 0.074, "perpendicular to c": 0.058}, "Se": {"c": 0.078, "perpendicular to c": 0.068}, "S": {"c": 0.078, "perpendicular to c": 0.072}}}, "measured": ["Measured on WSSe (P3m1): highest zone-centre phonon 422 cm⁻¹ (film, 1 layer, 10 K, Raman).", "Measured on WSSe (Janus 2H-type monolayer, P3m1): highest zone-centre phonon 423 cm⁻¹ (monolayer, 10 K, Raman)."], "structure": {"cell": {"a": 3.232, "c": 12.826}, "sites": [["W", "1a", 0, 0, 0], ["W", "1d", "1/3", "2/3", 0.5], ["Se", "2g", 0, 0, 0.3682], ["S", "2h", "1/3", "2/3", 0.1203]], "relaxed_in": "r²SCAN+rVV10", "starting_structure": "a calculated one from the Alexandria database"}, "ground_state": {"method": "r²SCAN+rVV10", "program": "dft", "energy_above_hull_meV_per_atom": 13, "magnetic_order": "none"}, "notes_on_the_results": {"notes": ["The optical frequencies at Γ are without the shift of the longitudinal modes, which takes none above the highest.", "The zone's boundary is listed only where a wave doubles the cell. The softest mode there has 54% of its kinetic energy on W and 46% on Se, and moves the atoms mostly perpendicular to c.", "The spectrum has no gap wider than 6 cm⁻¹.", "The displacements are rough, since they rest on long waves that slide layers, chains or molecules past one another.", "The remaining notes are on the crystal's structure and ground state.", "The crystal's relaxation began in space group P3m1 with 6 atoms in the primitive cell, and ended within 0.03 Å of the higher symmetry of space group P-6m2.", "At its size, the gap in r²SCAN+rVV10 is typically 20 to 40% too narrow, by our tests, and can be under half the real one."]}, "run_times": {"this_property": ["r²SCAN+rVV10 single point (6 atoms, 768 k-points): 16 s on 4 vCPUs (AMD EPYC).", "r²SCAN+rVV10 single point, 45 runs: from 21 s (6 atoms, 768 k-points) to 2.1 min (24 atoms, 192 k-points) on 16 vCPUs (AMD EPYC), summing to 56 min.", "r²SCAN DFPT permittivity and Born charges with their ground state (6 atoms, 300 k-points, further k-points of its own for the field's response): 14 s on 16 vCPUs (AMD EPYC).", "phonopy, phonon spectrum and thermal properties from given force constants (6 atoms): 2 s on 4 vCPUs (AMD EPYC).", "phonopy, phonon density of states from given force constants (6 atoms): 1 s on 4 vCPUs (AMD EPYC).", "phonopy, phonon dispersion from given force constants (6 atoms): 1 s on 4 vCPUs (AMD EPYC).", "Together these used 15 vCPU-hours."]}}